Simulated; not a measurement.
{"formula": "Ag2MnAlTe4", "space_group": "I-4", "property": "Bader charges", "method": {"name": "r²SCAN+rVV10, with Bader's analysis of the density", "program": "our DFT code", "known_error": "In our tests on over 100 crystals, our DFT code's and VASP's mean charges of an element differed by 0.01 e in the median, and by about 0.3 e at most, in perchlorates, where our DFT code's match a calculation with all the electrons."}, "notes": ["A Bader charge is not an oxidation state: in a salt it's usually smaller, and in an alloy it also counts how the atoms share the space.", "Our own script averages the atoms' charges, and gives any maximum of the density on a bond between two like atoms of a non-metal or metalloid to those atoms.", "Electrons between the atoms, as in an electride, count as an atom's unless the density has a maximum there.", "The values leave out spin–orbit coupling.", "The remaining notes are on the crystal's structure and ground state.", "r²SCAN+rVV10 can give a metal moments that are too large, or that the real one lacks, and can choose the wrong order."], "caution": "The crystal's structure or ground state is in some doubt; see the notes after the results.", "values": {"mean_charges_e": {"Ag": 0.15, "Mn": 0.94, "Al": 1.98, "Te": -0.81}, "mean_basin_volumes_Å3": {"Ag": 24.7, "Mn": 16.7, "Al": 8.6, "Te": 42.0}}, "structure": {"cell": {"a": 6.258, "c": 12.381}, "sites": [["Ag", "2a", 0, 0, 0], ["Ag", "2c", 0, 0.5, 0.25], ["Mn", "2b", 0, 0, 0.5], ["Al", "2d", 0, 0.5, 0.75], ["Te", "8g", 0.2346, 0.2539, 0.6265]], "relaxed_in": "r²SCAN+rVV10", "starting_structure": "a calculated one from the Alexandria database"}, "ground_state": {"method": "r²SCAN+rVV10", "program": "our DFT code", "energy_above_hull_meV_per_atom": 51, "magnetic_order": "ferromagnetic"}, "notes_on_the_results": {"notes": ["The remaining notes are on the crystal's structure and ground state.", "The Mn ions lie on a symmetry axis and, by a rough count from the net moment, may have their d level partly filled. Uniform strains that split it led to no clearly lower state, but no run started from a Jahn–Teller distortion that alternates from ion to ion. So r²SCAN+rVV10 could have missed a gap that needs such a distortion, or an order of the orbitals or charges."]}, "run_times": {"this_property": ["Our DFT code, r²SCAN+rVV10 single point with Bader charges (8 atoms, 432 k-points, spin-polarised): 56 s on 16 vCPUs (AMD EPYC)."]}}